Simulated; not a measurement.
{"formula": "Ca3PbH2", "space_group": "Cmcm", "property": "band gap", "method": {"name": "HSE06, without phonons or spin–orbit coupling, but for the values that name the coupling", "program": "dft", "known_error": "In our tests on 56 compounds of Tl, Pb or Bi, HSE06 without spin–orbit coupling missed the measured gap by 0.5 eV on average, and was usually too wide."}, "notes": ["The change that spin–orbit coupling makes to the gap is from HSE06 made self-consistent with it.", "The gap with the coupling is the one to compare with measurement.", "In our tests on 16 gaps under 4 eV, HSE06 with the coupling was 0.2 eV narrower than measured on average, and it can be 1 eV narrower in an ionic crystal.", "The remaining notes are on the crystal's structure and ground state.", "The ground state's two gaps alone don't show whether spin–orbit coupling has inverted the bands."], "caution": "Some of these results are doubtful; see the notes after them.", "structure": {"cell": {"a": 8.887, "b": 11.415, "c": 5.265}, "sites": [["Ca", "4c", 0, 0.1084, 0.25], ["Ca", "8g", 0.2033, 0.3893, 0.25], ["Pb", "4c", 0, 0.6929, 0.25], ["H", "8e", 0.1515, 0, 0]], "relaxed_in": "r²SCAN", "starting_structure": "a measured one from the Crystallography Open Database"}, "values": {"band_gap_eV": 0.51, "gap_type": "direct", "valence_top_at": "Γ", "conduction_bottom_at": "Γ", "least_direct_gap_eV": 0.51, "band_gap_with_spin_orbit_eV": 0.26, "least_direct_gap_with_spin_orbit_eV": 0.26}, "ground_state": {"method": "r²SCAN", "program": "dft", "energy_above_hull_meV_per_atom": 0, "band_gap_eV": 0.37, "band_gap_with_spin_orbit_eV": 0.15, "magnetic_order": "none"}, "notes_on_the_results": {"notes": ["In so narrow a gap the coupling may have inverted the bands, which this calculation doesn't check."]}, "run_times": {"this_property": ["HSE06 single point with band energies, 2 runs (12 atoms, bands at 3 k-points): 17 s (36 k-points) and 27 s (54 k-points) on 16 vCPUs (AMD EPYC).", "HSE06 single point (12 atoms, 16 k-points): 11 s on 16 vCPUs (AMD EPYC).", "HSE06+SOC single point (12 atoms, 36 k-points): 78 s on 16 vCPUs (AMD EPYC).", "HSE06+SOC single point with band energies, 2 runs (12 atoms, 36 k-points, bands at 5 k-points): 2.2 to 3.0 min each on 16 vCPUs (AMD EPYC).", "Together these used 2.0 vCPU-hours."]}}